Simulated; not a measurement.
{"step": "cyclo[C(CCH)CHCHCHCH]* → cyclo[C(CCH)CCHCHCH]* + H*", "face": "CoAl(110)", "about": "Part of a network of reactions for the thermal atomic layer deposition of CoAl on itself. The slab was cut from the crystal at rev-vdW-DF2's lattice (a = 2.839 Å), and is 6.2 Å thick, with its lowest 50% of atoms held and Al and Co outermost. It's the face that NiAl and RhAl have lowest in rev-vdW-DF2, and its surface energy is 5% above that of CoAl's own lowest, (210), at the middle of the film's range of chemical potentials. In rev-vdW-DF2's tests of this slab with Cl, CO and an adatom, a finer k-mesh than the energies' moved an energy of adsorption by up to 0.02 eV (0.8%), a wider cell (where the site was the same) by 0.006 eV (0.3%), and more held layers by 0.04 eV (1.9%), where the percentages are of those energies' mean size. The clean slab has no moment in rev-vdW-DF2, but r²SCAN+rVV10 has a magnetic state that is 41 meV an atom lower, which isn't used.", "method": "Plane-wave PAW DFT in our DFT code. rev-vdW-DF2 made the structures and vibrations, from starts that learned potentials proposed, and r²SCAN+rVV10, optB88-vdW and RPBE are single points on those structures. optB88-vdW is close kin to rev-vdW-DF2, so their agreement shows little, and RPBE has no dispersion, so it binds large fragments too weakly. A star marks what is adsorbed. Each fragment is alone in its cell on a clean face, where a film that grows is crowded and rough. Energies are electronic, with no zero-point energy unless they say so. The slab is Al32Co32, with its lowest 32 atoms held, in a cell of 0.91 nm² by 25 Å, with a dipole correction. Its k-mesh is 2×2 shifted for structures and 3×3 shifted for energies, which are extrapolated from a Gaussian smearing of 0.2 eV. Each energy had a search for lower electronic states. rev-vdW-DF2's also tested for a magnet, and the other methods have spin only where it found one. Wavenumbers are with the slab held still, so by the reduced mass the stretch of a bond to one of its atoms is too low, by up to about half where that atom is much the lighter. Reactants and products are each at their lowest found, and apart, from runs that aren't among those timed here. Atoms count as bonded within 1.22 times the sum of their covalent radii plus 0.1 Å, and hollows of different stacking aren't told apart.", "search": "The learned potential PET-MAD began 18 scans and 40 guesses with the bonds half made, and refined the lowest, which it also tried at 24 other places. Another learned potential climbed from 32 copies of the lowest tops. DFT tried 1 of the lowest paths, and a lower one may exist. Moves between sites and conformers are taken to be faster than the step. One calculator jumped between all these structures, which is the likely cause of any warning on its trajectory's energy.", "known_errors": ["Against 15 barriers of small molecules on Ru, Rh, Ir and NiAl, derived from measurements (three are those of functionals that match molecular beams, one of them RPBE), the mean absolute error was 0.41 eV (46% of the mean size) in rev-vdW-DF2, 0.50 (55%) in r²SCAN+rVV10, 0.35 (39%) in optB88-vdW and 0.16 (18%) in RPBE. On average rev-vdW-DF2 put the 7 from the gas 0.56 eV (77%) too low, the 5 splittings on the surface 0.29 eV (31%) too low and the 3 recombinations 0.28 eV (22%) too high. In rev-vdW-DF2, 29 differences between them of over 0.2 eV (0.87 on average) were 58% off, and 86% had the right sign. So rev-vdW-DF2 missed our pass mark (0.2 eV and 25%, with differences under 50% off and 85% right in sign). RPBE met it. Trends between faces are barely tested. No measured case had a halogen, a precursor or a large ligand, or was on Mo or a silicide.", "A random 162 steps were searched again on PET-MAD alone, about three times as hard and from another seed. In rev-vdW-DF2 its top was over 0.1 eV lower (about 14% of a typical barrier) in 24, and that much higher in 11. Only 10 of the lower ones were converged saddles that lead to the products, and those were at most 0.5 eV lower.", "As a test of the program alone, VASP made r²SCAN+rVV10 single points on the same structures for 1099 steps of smaller fragments without spin. Its barriers differed from our DFT code's by a mean 0.004 eV (0.6% of their mean size), and by at most 0.03."], "outcome": "The top is a saddle that was converged on DFT's forces, with a negative curvature along its mode. DFT relaxations from its two sides gave the structures before and after it. Those could stop at 0.05 eV/Å, so either may be a shelf and no true minimum.", "top_above_the_reactants_eV": {"rev-vdW-DF2": 0.67, "r²SCAN+rVV10": 0.78, "optB88-vdW": 0.63, "RPBE": 0.57, "range": "0.21 eV, 32% of their mean size (0.15 eV without RPBE)"}, "reaction_energy_eV": {"rev-vdW-DF2": 0.04, "r²SCAN+rVV10": 0.1, "optB88-vdW": -0.01, "RPBE": -0.07, "range": "0.17 eV, of values near zero (0.11 eV without RPBE)", "signs": "differ, but only by RPBE's"}, "rates": {"about": "By transition-state theory, at kT/h over the highest in free energy of the top and the two sides, with no tunnelling, diffusion or count of equivalent paths. Where two fragments meet, a constant is per site, and is to be multiplied by both coverages. The adsorbate's atoms vibrate harmonically on a rigid slab, with imaginary modes and those under 50 cm⁻¹ raised to that, which understates the entropy of what is loosely bound.", "°C": [200, 300, 400], "forward": {"rev-vdW-DF2_zero_point_change_to_the_top_eV": -0.14, "rev-vdW-DF2_prefactor_over_the_top_at_300_°C_per_s": "1.9e+13", "log10_rate_constant_per_s": {"rev-vdW-DF2": [7.5, 8.6, 9.4], "r²SCAN+rVV10": [6.4, 7.7, 8.6], "optB88-vdW": [8.0, 9.0, 9.7], "RPBE": [8.6, 9.5, 10.1], "range": [2.2, 1.8, 1.5], "range_without_RPBE": [1.6, 1.3, 1.1]}}, "backward": {"rev-vdW-DF2_zero_point_change_to_the_top_eV": -0.01, "rev-vdW-DF2_prefactor_over_the_top_at_300_°C_per_s": "7.9e+12", "log10_rate_constant_per_s": {"rev-vdW-DF2": [6.3, 7.5, 8.3], "r²SCAN+rVV10": [5.8, 7.1, 8.0], "optB88-vdW": [6.2, 7.4, 8.2], "RPBE": [6.1, 7.4, 8.2], "range": [0.5, 0.4, 0.3], "range_without_RPBE": [0.5, 0.4, 0.3]}}}, "in_rev-vdW-DF2": {"apart": {"cyclo[C(CCH)CHCHCHCH]*": "C to 1 Al and 2 Co (×2); C to 1 Al; C to 1 Co (×4)", "cyclo[C(CCH)CCHCHCH]*": "C to 1 Al and 2 Co (×3); C to 1 Al; C to 1 Co", "H*": "H to 2 Co"}, "along_the_path": {"before": {"eV_against_the_top_on_the_structures_mesh": -0.31, "parting_C11–H12_Å": 1.17, "bonded": "C to 1 Al and 2 Co (×3); C to 1 Al; C to 1 Co; H to 1 Co"}, "top": {"eV_against_the_top_on_the_structures_mesh": 0.0, "parting_C11–H12_Å": 1.68, "bonded": "C to 1 Al and 2 Co (×3); C to 1 Al; C to 1 Co; H to 1 Co"}, "after": {"eV_against_the_top_on_the_structures_mesh": -0.54, "parting_C11–H12_Å": 2.92, "bonded": "C to 1 Al and 2 Co (×3); C to 1 Al; C to 1 Co; H to 1 Al and 2 Co"}}, "at_the_top": {"bonds_to_the_slab_Å": {"C1–Co(s)": [2.03, 2.06], "C1–Al(s)": [2.13], "C3–Co(s)": [1.94, 2.27], "C3–Al(s)": [2.08], "C4–Al(s)": [2.32], "C9–Co(s)": [2.16], "C11–Co(s)": [2.0, 2.2], "C11–Al(s)": [2.14], "H12–Co(s)": [1.51]}, "own_bonds_Å": {"C1–C3": 1.38, "C3–C4": 1.43, "C4–C5": 1.44, "C5–C7": 1.37, "C7–C9": 1.45, "C4–C11": 1.49, "C9–C11": 1.46}, "bader_charge_e": -1.94, "bader_charges_e": {"C1": -0.67, "C3": -0.59, "C4": -0.07, "C5": -0.04, "C7": -0.04, "C9": -0.13, "C11": -0.52}, "work_function_eV": {"clean": 5.0, "with_it": 4.46}, "d_band_centre_of_the_bonded_atoms_when_clean_eV": -0.72, "largest_move_of_a_slab_atom_Å": 0.31, "wavenumbers_cm-1": "738i 103 152 181 225 284 293 323 346 389 479 551 577 609 689 726 737 780 788 869 891 1001 1032 1037 1102 1129 1183 1280 1345 1448 1472 1877 2990 3032 3107 3127", "structure_Å": "C1 0.00 0.00 1.39; H2 -0.49 0.35 2.31; C3 0.95 -1.00 1.33; C4 2.12 -1.44 2.02; C5 2.82 -0.64 2.99; H6 2.36 0.18 3.54; C7 4.15 -0.99 3.00; H8 4.92 -0.57 3.64; C9 4.37 -2.06 2.04; H10 5.13 -2.82 2.27; C11 3.10 -2.38 1.40; H12 2.90 -4.04 1.45; Al(s) -1.30 0.90 -0.04; Co(s) 1.18 0.76 -0.08; Co(s) -0.31 -1.40 -0.09; Al(s) 2.14 -1.50 -0.30; Co(s) 4.54 -1.58 -0.05; Co(s) 2.92 -3.77 -0.03"}}, "run_times": ["a search for a fragment's poses with the learned potential PET-MAD (76 atoms): 584 s on 16 vCPUs (AMD EPYC).", "a search for a step's saddles with the learned potential PET-MAD (76 atoms): 673 s on 16 vCPUs (AMD EPYC).", "rev-vdW-DF2 search for a saddle and its ends in our DFT code, with the learned potential PET-MAD choosing the steps (76 atoms): 682 s on 16 vCPUs (AMD EPYC).", "rev-vdW-DF2 relaxation of a slab in our DFT code (64 atoms): 17 s on 16 vCPUs (AMD EPYC).", "rev-vdW-DF2 single point on a slab in our DFT code, with a search for lower electronic states, 3 runs (64 to 76 atoms): 11 to 882 s each on 16 vCPUs (AMD EPYC, Intel Xeon).", "r²SCAN+rVV10 single point on a slab in our DFT code, with a search for lower electronic states, 2 runs (64 to 76 atoms): 66 to 104 s each on 16 vCPUs (AMD EPYC).", "optB88-vdW single point on a slab in our DFT code, with a search for lower electronic states, 2 runs (64 to 76 atoms): 23 to 28 s each on 16 vCPUs (AMD EPYC).", "RPBE single point on a slab in our DFT code, with a search for lower electronic states, 2 runs (64 to 76 atoms): 18 to 26 s each on 16 vCPUs (AMD EPYC).", "searches for saddles and their ends with a learned potential, and not DFT (76 atoms): 6 s on one shared H100.", "rev-vdW-DF2 force constants of an adsorbate by finite differences in our DFT code, 2 runs (76 atoms): 406 to 452 s each on 16 vCPUs (AMD EPYC, Intel Xeon)."]}